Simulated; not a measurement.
{"formula": "AgCuSbO4", "space_group": "Imma", "property": "orbital make-up of the electronic states", "method": {"name": "r²SCAN+U (U = 3 eV on Cu), with Löwdin's projections of the states", "program": "our DFT code", "known_error": "In our tests on eleven compounds of Cr to Ni, VASP's U, which acts on other orbitals than our DFT code's, gave the d states 1 to 9 points more of the valence edge, in one made the lowest empty state another band's, and moved the d states' centre up by up to 0.4 eV and the anion's p down by up to 0.6 in the five where those were compared, while another choice of orbitals often changes a share by 10 to 60% of itself."}, "notes": ["Our DFT code projects the states on free atoms' orbitals, made orthogonal by Löwdin's method, and our own script averages over energy, so counts and shares are approximate.", "A shell's centre is the mean energy of the middle 80% of its filled states, over all its element's atoms, and its marks are the means around their 10% and 90% points. Its count includes its share of the bonds, so a formally empty shell has one too.", "What a shell has below the lowest energy that is counted, as in the 2s bands of N, O and F, is left out, so its count can be short.", "Energies are from the valence-band top, and states are counted down to −12 eV, or −17 for Sb 5s. A shell may have gaps between its marks, so its centre is a mean and needn't be a level. Weight in a distant band can pull a mark far out, and the centre too.", "The U lowers the filled states of the shell that it acts on and raises the empty ones, so these figures depend on its size.", "The shares of the highest filled and the lowest empty state are means over any states that are degenerate with them. Those within 0.3 eV can differ, since a flatter band nearby can outweigh that state.", "These states are calculated without spin–orbit coupling, which would split Sb 5p.", "The remaining notes are on the crystal's structure and ground state.", "In our tests on ten oxides and oxychlorides of divalent Cu, the gap in r²SCAN with a U missed measured ones by 0.4 eV on average, and was from 1.0 too narrow to 0.4 too wide.", "r²SCAN+U can choose the wrong magnetic order, or give one to a crystal that really has none.", "Where Cu is beyond divalent, the gap and the moments can be false: r²SCAN with a U gave both to LaCuO₃, whose films are paramagnetic metals (Wang et al., arXiv:2504.07369, 2025)."], "caution": "Some of these results are doubtful; see the notes after them.", "structure": {"cell": {"a": 5.695, "b": 6.17, "c": 10.211}, "sites": [["Ag", "4e", 0, 0.25, 0.6753], ["Cu", "4c", 0.25, 0.25, 0.25], ["Sb", "4a", 0, 0, 0], ["O", "8h", 0, 0.0429, 0.1948], ["O", "8i", 0.2283, 0.25, 0.9916]], "relaxed_in": "r²SCAN+U (U = 3 eV on Cu)", "starting_structure": "a calculated one from the Alexandria database"}, "values": {"filled_shells": {"Ag 4d": {"electrons_per_atom": 9.9, "centre_eV": -1.49, "lower_mark_eV": -3.7, "upper_mark_eV": -0.3}, "Cu 3d": {"electrons_per_atom": 9.2, "centre_eV": -4.01, "lower_mark_eV": -6.2, "upper_mark_eV": -2.4}, "Sb 5s": {"electrons_per_atom": 0.8, "centre_eV": -9.18, "lower_mark_eV": -10.0, "upper_mark_eV": -6.8}, "Sb 5p": {"electrons_per_atom": 1.1, "centre_eV": -5.84, "lower_mark_eV": -6.9, "upper_mark_eV": -3.5}, "O 2p": {"electrons_per_atom": 5.1, "centre_eV": -3.89, "lower_mark_eV": -6.8, "upper_mark_eV": -1.1}}, "shares_within_0.3_eV_of_the_valence_band_top_percent": {"Ag 4d": 59, "O 2p": 36, "Cu 3d": 2, "the rest": 2}, "shares_within_0.3_eV_of_the_conduction_band_bottom_percent": {"Sb 5s": 18, "O 2p": 17, "Ag 4d": 3, "Cu 3d": 2, "the rest": 61}, "shares_of_the_highest_filled_state_percent": {"Ag 4d": 63, "O 2p": 34, "Cu 3d": 1, "the rest": 2}, "shares_of_the_lowest_empty_state_percent": {"Sb 5s": 18, "O 2p": 12, "Ag 4d": 2, "Cu 3d": 2, "the rest": 67}, "other_spins_edge_below_the_valence_band_top_eV": 0.02, "other_spins_edge_above_the_conduction_band_bottom_eV": 0.08, "top_and_bottom_have_opposite_spins": true}, "ground_state": {"method": "r²SCAN+U", "program": "our DFT code", "energy_above_hull_meV_per_atom": 48, "magnetic_order": "ferromagnetic", "kind_of_order_is_decided_in_this_method": false}, "notes_on_the_results": {"notes": ["The rest of the states lies in shells that aren't named, such as most elements' outer s, or in no orbital, as between the atoms. At the conduction-band bottom it is so large that the named shells are a poor description. Most metals' empty p shells aren't projected on, so their neighbours' counts and shares take in part of that weight.", "The remaining notes are on the crystal's structure and ground state.", "The magnetic order is undecided, since the lowest states are too close to rank with confidence.", "The electrons with a U may settle in several states, and this is the lowest that a search found in this cell."]}, "run_times": {"this_property": ["Our DFT code, r²SCAN+U single point with density of states (14 atoms, 6×6×6 k-mesh, 11×11×11 k-mesh for the density of states, spin-polarised): 51 s on 16 vCPUs (AMD EPYC)."]}}